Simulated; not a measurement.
{"formula": "La2Pd3SnGe4", "space_group": "P-4m2", "property": "relaxed structure and formation energy", "method": {"name": "r²SCAN", "program": "dft", "known_error": "On alloys and other crystals with few anions or none in our tests, it missed measured formation enthalpies by 0.05 eV per atom and volumes by 1.5% on average. Its competing phases and elements may have used any of our builds. Put on one zero, their energies agreed within 0.13 meV per atom in nine of ten, but about one magnetic run in fifty ended in another state."}, "notes": ["A learned potential took the relaxation's first steps, and DFT finished it. No distortion of lower symmetry was looked for, except any that an order of spins or orbitals brings, so the crystal may be unstable against one.", "The values with spin–orbit coupling rest on a further run, with no atom moved. All the others leave it out.", "The hull is built from a list of measured and predicted phases of these elements, in the same method. Most of those were relaxed by a learned potential and then loosely by DFT, which in a few left the potential's cell as it was.", "In our tests the cohesive energies of 22 transition metals missed by 0.4 eV per atom on average, and a compound carries its elements' errors in proportion.", "The states at the Fermi level are averaged over about 0.1 eV.", "A label such as Pd1 counts that element's sites, in the structure's order.", "Our list of phases has no other structure of this formula, so none was compared.", "r²SCAN puts grey tin, the reference for Sn, about 0.1 eV per atom too far below white tin, the metal (against the real difference in Mehl et al., arXiv:2010.07168). So a metal's formation energy can be about 0.1 eV too high for each Sn atom, as our fit to measured intermetallics also finds, with a wide scatter. That changes its energy above the hull only where elemental Sn is a competing phase."], "values": {"formation_energy_eV_per_atom": -0.766, "energy_above_hull_meV_per_atom": 50, "cohesive_energy_eV_per_atom": 4.66, "band_gap_eV": 0.0, "states_at_fermi_level_per_eV_per_atom": 0.29, "unenhanced_sommerfeld_coefficient_mJ_per_K2_per_mol_of_atoms": 0.68, "density_g_per_cm3": 8.15, "volume_Å3_per_atom": 20.5, "magnetic_order": "none", "formation_energy_with_spin_orbit_eV_per_atom": -0.764, "band_gap_with_spin_orbit_eV": 0.0, "states_at_fermi_level_with_spin_orbit_per_eV_per_atom": 0.29, "dimensions_of_bonding": 3, "is_polar": false, "nearest_neighbours_Å": {"Pd–Ge": 2.45, "Sn–Ge": 2.73, "La–Ge": 3.32}, "neighbours": {"La": "8 Ge (4 at 3.32 and 4 at 3.33 Å), 6 Pd (4 at 3.33 and 2 at 3.59 Å) and 2 Sn at 3.59 Å", "Pd1": "4 Ge at 2.73 Å, 4 Sn at 3.10 Å and 4 La at 3.59 Å", "Pd2": "5 Ge (1 at 2.45 and 4 at 2.53 Å) and 4 La at 3.33 Å", "Sn": "4 Ge at 2.73 Å, 4 Pd at 3.10 Å and 4 La at 3.59 Å", "Ge1 and Ge2": "4 Pd at 2.53 Å, 4 Ge at 3.10 Å and 4 La at 3.32 Å", "Ge3": "3 Pd (1 at 2.45 and 2 at 2.73 Å), 2 Sn at 2.73 Å and 4 La at 3.33 Å"}, "shortest_distances_of_other_pairs_Å": {"Pd–Pd": 4.0}, "lowest_mixture_of_other_formulas": [{"formula": "La2Pd3Ge5", "space_group": "Ibam", "share_of_atoms": 0.8, "formation_energy_eV_per_atom": -0.821, "structure_is_by_analogy": true}, {"formula": "La2Pd3Sn5", "space_group": "Ibam", "share_of_atoms": 0.2, "formation_energy_eV_per_atom": -0.794, "structure_is_from": "Alexandria"}], "energy_above_that_mixture_meV_per_atom": 50}, "structure": {"cell": {"a": 4.385, "c": 10.661}, "sites": [["La", "2g", 0, 0.5, 0.2664], ["Pd", "1a", 0, 0, 0], ["Pd", "2g", 0, 0.5, 0.6183], ["Sn", "1b", 0.5, 0.5, 0], ["Ge", "1c", 0.5, 0.5, 0.5], ["Ge", "1d", 0, 0, 0.5], ["Ge", "2g", 0, 0.5, 0.8479]], "relaxed_in": "r²SCAN", "before_relaxation": {"source": "a calculated one from the Alexandria database", "space_group": "P-4m2", "cell": {"a": 4.399, "c": 10.776}, "sites": [["La", "2g", 0, 0.5, 0.2651], ["Pd", "1a", 0, 0, 0], ["Pd", "2g", 0, 0.5, 0.6199], ["Sn", "1b", 0.5, 0.5, 0], ["Ge", "1c", 0.5, 0.5, 0.5], ["Ge", "1d", 0, 0, 0.5], ["Ge", "2g", 0, 0.5, 0.8472]]}}, "notes_on_the_results": {"notes": ["The formation energy is relative to double hcp La, fcc Pd (ferromagnetic in r²SCAN, unlike the real metal; the moments lower that metal by about 10 meV per Pd atom), grey Sn and diamond Ge.", "No lower state came from starting with parallel spins."]}, "run_times": {"relaxation_and_ground_state": ["The learned potential PET-MAD, first guess at the structure, which DFT may not use (10 atoms): 14 s on 4 vCPUs (AMD EPYC).", "r²SCAN single point, 5 runs (10 atoms): from 12 s (192 k-points, light settings) to 23 s (432 k-points) on 4 vCPUs (AMD EPYC), summing to 87 s.", "r²SCAN relaxation, 2 runs (10 atoms, 5 steps): 8 s (196 k-points) and 20 s (432 k-points) on 16 vCPUs (AMD EPYC).", "r²SCAN single point with band energies (10 atoms, 256 k-points, bands at 121 k-points): 15 s on 16 vCPUs (AMD EPYC).", "r²SCAN single point with density of states (10 atoms, 147 k-points, 1,176-point k-mesh for the density of states): 12 s on 16 vCPUs (AMD EPYC).", "r²SCAN+SOC single point with density of states (10 atoms, 147 k-points, 1,176-point k-mesh for the density of states): 44 s on 16 vCPUs (AMD EPYC).", "Together these used 33 vCPU-minutes."]}}